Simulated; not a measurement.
{"step": "Ir(Me-amd)(CO)2* + O* → Ir(Me-amd)(CO)* + CO2*", "covered_by": "O*, 12 in the cell, or 7.4 a nm²", "abbreviations": {"Me-amd": "N,N'-dimethylacetamidinate, C4H9N2"}, "face": "Ir(111)", "about": "Part of a network of reactions for the thermal atomic layer deposition of Ir on itself. The slab was cut from the crystal at rev-vdW-DF2's lattice (a = 3.859 Å), and is 11.1 Å thick, with its lowest 67% of atoms held. In rev-vdW-DF2's tests of this slab with Cl, CO and an adatom, a finer k-mesh than the energies' moved an energy of adsorption by up to 0.02 eV (1.0%), a wider cell (where the site was the same) by 0.05 eV (2.3%), and more held layers by 0.06 eV (2.9%), where the percentages are of those energies' mean size.", "method": "Plane-wave PAW DFT in our DFT code. rev-vdW-DF2 made the structures and vibrations, from starts that learned potentials proposed, and r²SCAN+rVV10, optB88-vdW and RPBE are single points on those structures. optB88-vdW is close kin to rev-vdW-DF2, so their agreement shows little. RPBE has no dispersion, so it binds large fragments too weakly, to the slab and to each other. A star marks what is adsorbed. Energies are electronic, with no zero-point energy unless they say so. PET-MAD ran with D3 dispersion. The slab is Ir150, with its lowest 100 atoms held, in a cell of 1.61 nm² by 30 Å, with a dipole correction. Its k-mesh is 2×2 shifted for structures and 3×3 shifted for energies, which are extrapolated from a Gaussian smearing of 0.2 eV. Each energy had a search for lower electronic states. rev-vdW-DF2's also tested for a magnet, and the other methods have spin only where it found one. In a bond or a structure the slab's atoms are marked (s) and the layer's (l), and z is from the slab's highest atom under the layer alone. Atoms count as bonded within 1.22 times the sum of their covalent radii plus 0.1 Å, and hollows of different stacking aren't told apart. Wavenumbers are with the slab held still, so by the reduced mass the stretch of a bond to one of its atoms is too low, by up to about half where that atom is much the lighter. The layer is held still too, so the stretch of a heavy atom's bond to one of its light atoms can be several times too low. The layer's copies are spectators, and whatever the equation names is added to them. Every structure has that same count, which stay whole on the slab but are arranged anew, and its energy is taken against the layer alone, as its own search arranged it, which needn't be the lowest way. What is added can squeeze the spectators into the rest of a small cell, which can cost more than on a wide face at this coverage. Only a metal atom that is added, bare or in a complex, may bond to spectators, and not if one of its ligands is their like. Any other bond to one counts as another species, and so as another step. Whether such a layer would form, or last at a process's temperature, isn't tested here. Each reactant and product is at its lowest found, in a cell of its own with the whole layer. But Ir(Me-amd)(CO)2* was sought by landing the free molecule, so a lower form may lie behind a barrier. A path may pass through such a form, and the values still count from the given one.", "the_layer_alone_in_rev-vdW-DF2": {"copies_by_their_bonds": {"O to 3 Ir": 12}}, "search": "The learned potential PET-MAD began 18 scans and 40 guesses with the bonds half made, tried tops in 32 further arrangements of the spectators, and refined the lowest. DFT tried 2 of its lowest paths, and a lower one may exist. Moves between sites, of the spectators too, are taken to be faster than the step.", "known_errors": ["Against 15 barriers of small molecules on Ru, Rh, Ir and NiAl, derived from measurements (three are those of functionals that match molecular beams, one of them RPBE), the mean absolute error was 0.41 eV (46% of the mean size) in rev-vdW-DF2, 0.50 (55%) in r²SCAN+rVV10, 0.35 (39%) in optB88-vdW and 0.16 (18%) in RPBE. On average rev-vdW-DF2 put the 7 from the gas 0.56 eV (77%) too low, the 5 splittings on the surface 0.29 eV (31%) too low and the 3 recombinations 0.28 eV (22%) too high. In rev-vdW-DF2, 29 differences between them of over 0.2 eV (0.87 on average) were 58% off, and 86% had the right sign. So rev-vdW-DF2 missed our pass mark (0.2 eV and 25%, with differences under 50% off and 85% right in sign). RPBE met it. Trends between faces are barely tested. No measured case had a halogen, a precursor or a large ligand, or was on Mo or a silicide.", "In all 26 whole reactions that were checked against tabulated enthalpies (of metal halides, carbonyls and RuO₄), all four methods put the way from the gaseous precursor to the film too far uphill, by a mean 1.6 to 1.9 eV a molecule (47% to 57% of the mean size). Their spread doesn't show this error, and how it's shared among the steps is unknown.", "That check is of clean faces. Among spectators only two values were checked, water's binding among O on Ru and CO's barrier to burning among O on Rh (with 0.44 of a layer, against the measured 0.5), and the mean absolute error was 0.18 eV (20% of the mean size) in rev-vdW-DF2, 0.33 (37%) in r²SCAN+rVV10, 0.18 (21%) in optB88-vdW and 0.27 (30%) in RPBE. These are too few for a pass.", "A lower arrangement may exist. A fragment that is no step's reactant has seldom had such a start.", "Of 161 random states and tops on covered faces, a search twice as long from another seed found one lower by over 0.1 eV for 29 (18%), by 1.12 eV at most, and only a higher one for 25. It found one for 1 of the 2 that had none.", "In 14 random cases with no spin in the narrower cells, VASP's r²SCAN+rVV10 gave the saddles' heights over their two ends within 0.008 eV of this program's on average (1.0% of their mean size), and 0.04 eV at worst."], "outcome": "The top is a saddle that was converged on DFT's forces, with a negative curvature along its mode. DFT relaxations from its two sides gave the structures before and after it. Those could stop at 0.05 eV/Å, so either may be a shelf and no true minimum. It's the highest point of a path of several stages, not all of which DFT followed.", "top_above_the_reactants_eV": {"covered": {"rev-vdW-DF2": 1.68, "r²SCAN+rVV10": 1.87, "optB88-vdW": 1.62}, "clean": {"rev-vdW-DF2": 1.47, "r²SCAN+rVV10": 1.52, "optB88-vdW": 1.44, "RPBE": 1.81}}, "rates": {"about": "By transition-state theory, at kT/h over the highest in free energy of the top and the two sides, with no tunnelling, diffusion or count of equivalent paths. Where two fragments meet, a constant is per site, and is to be multiplied by both coverages. The adsorbate's atoms vibrate harmonically on a rigid slab, with imaginary modes and those under 50 cm⁻¹ raised to that, which understates the entropy of what is loosely bound. They leave out the layer's own vibrations and the entropy of its arrangements. The products apart have no energy here, so no rise to them is counted.", "°C": [200, 300, 400], "forward": {"rev-vdW-DF2_zero_point_change_to_the_top_eV": -0.08, "rev-vdW-DF2_prefactor_over_the_top_at_300_°C_per_s": "1.0e+14", "log10_rate_constant_per_s": {"rev-vdW-DF2": [-3.1, -0.1, 2.1], "r²SCAN+rVV10": [-5.2, -1.8, 0.7], "optB88-vdW": [-2.6, 0.4, 2.5], "RPBE": [-1.2, 1.6, 3.5], "range": [4.0, 3.4, 2.8], "range_without_RPBE": [2.6, 2.2, 1.8]}}}, "in_rev-vdW-DF2": {"apart": {"Ir(Me-amd)(CO)2*": "Ir to 1 Ir; N to 1 Ir (×2); C to 1 Ir", "O*": "O to 3 Ir"}, "along_the_path": {"before": {"eV_against_the_top_on_the_structures_mesh": -0.23, "parting_Ir1–C17_Å": 1.88, "forming_C17–O21_Å": 2.67, "bonded": "Ir to 2 Ir; N to 1 Ir; C to 1 Ir; O to 1 Ir"}, "top": {"eV_against_the_top_on_the_structures_mesh": 0.0, "parting_Ir1–C17_Å": 1.96, "forming_C17–O21_Å": 1.9, "bonded": "Ir to 2 Ir; N to 1 Ir; C to 1 Ir; O to 1 Ir"}, "after": {"eV_against_the_top_on_the_structures_mesh": -0.71, "parting_Ir1–C17_Å": 2.05, "forming_C17–O21_Å": 1.3, "bonded": "Ir to 3 Ir; N to 1 Ir; C to 1 Ir; O to 1 Ir"}}, "at_the_top": {"bonds_to_the_slab_Å": {"Ir1–Ir(s)": [2.58, 2.75], "N6–Ir(s)": [2.18], "C19–Ir(s)": [1.98], "O21–Ir(s)": [1.87]}, "own_bonds_Å": {"Ir1–N6": 2.15, "C2–N6": 1.48, "N6–C7": 1.43, "C7–C8": 1.48, "Ir1–N12": 2.03, "C7–N12": 1.31, "N12–C13": 1.45, "Ir1–C17": 1.96, "C17–O18": 1.17, "Ir1–C19": 2.05, "C19–O20": 1.18}, "bader_charge_e": -0.31, "bader_charges_e": {"Ir1": 0.69, "C2": 0.29, "N6": -0.96, "C7": 0.93, "C8": 0.01, "N12": -1.12, "C13": 0.33, "C17": 1.04, "O18": -1.08, "C19": 0.81, "O20": -1.05, "O21": -0.7}, "work_function_eV": {"the_layer_alone": 6.26, "with_it": 5.25}, "wavenumbers_cm-1": "326i 54 70 79 86 94 103 117 127 130 142 148 193 221 230 241 249 278 287 311 320 357 373 415 422 446 495 536 555 574 623 655 776 912 977 1004 1082 1090 1098 1124 1138 1231 1341 1382 1388 1397 1407 1418 1425 1431 1440 1578 1811 1892 2922 2927 2944 2986 2992 3021 3032 3043 3046", "to_the_nearest_spectators_Å": ["H10–O(l) 2.40", "H5–O(l) 2.52", "H3–O(l) 2.73"], "structure_Å": "Ir1 0.00 0.00 2.23; C2 -1.67 2.61 2.90; H3 -2.64 3.12 2.83; H4 -1.43 2.41 3.96; H5 -0.90 3.28 2.49; N6 -1.68 1.34 2.13; C7 -2.48 0.36 2.81; C8 -3.86 0.61 3.29; H9 -3.84 0.97 4.33; H10 -4.46 -0.31 3.25; H11 -4.35 1.38 2.67; N12 -1.72 -0.67 3.07; C13 -2.12 -1.91 3.71; H14 -1.51 -2.72 3.31; H15 -1.95 -1.83 4.80; H16 -3.18 -2.12 3.52; C17 1.25 -1.40 2.79; O18 1.98 -1.71 3.64; C19 1.27 1.61 2.11; O20 1.70 2.22 3.02; O21 0.85 -2.99 1.84; Ir(s) -0.36 -0.87 -0.17; Ir(s) 1.06 1.45 0.14; Ir(s) -1.72 1.51 -0.04; Ir(s) 1.02 -3.18 -0.01; O(l) -4.32 -1.62 1.23; O(l) -0.18 5.35 1.26; O(l) -3.04 5.31 1.24"}}, "notes": ["Some of the clean face's values are from a cell of another width."], "doubts": ["Some of these results are doubtful; see the notes after them."], "notes_on_the_results": {"doubts": ["Past the top the new bond has formed, but the products are still joined. DFT didn't follow the rest of the way, so the barrier may be too low."]}, "run_times": ["a search for a fragment's layers with the learned potential PET-MAD (179 atoms): 2,130 s on 16 vCPUs (AMD EPYC).", "anneals by molecular dynamics, and relaxations with a learned potential, and not DFT (162 atoms): 146 s on one shared H100.", "relaxations with a learned potential, and not DFT (162 atoms): 1 s on one shared H100.", "rev-vdW-DF2 relaxation of a slab in our DFT code, 4 runs (162 atoms): 179 to 242 s each on 16 vCPUs (AMD EPYC).", "a run of our DFT code that needed more memory, 3 runs (162 to 183 atoms): 199 to 470 s each on 16 vCPUs (AMD EPYC, Intel Xeon).", "rev-vdW-DF2 single point on a slab in our DFT code, with a search for lower electronic states, 3 runs (162 to 183 atoms): 805 to 1,714 s each on 32 vCPUs (Intel Xeon).", "a search for a fragment's poses with the learned potential PET-MAD (170 atoms): 3,272 s on 16 vCPUs (AMD EPYC).", "a search for a step's saddles with the learned potential PET-MAD, 2 runs (171 to 183 atoms): 3,570 to 3,706 s each on 16 vCPUs (AMD EPYC, Intel Xeon).", "a search for a fragment's poses among spectators with the learned potential PET-MAD (182 atoms): 1,852 s on 16 vCPUs (Intel Xeon).", "rev-vdW-DF2 search for a saddle and its ends in our DFT code, with the learned potential PET-MAD choosing the steps (183 atoms): 9,353 s on 16 vCPUs (Intel Xeon).", "r²SCAN+rVV10 single point on a slab in our DFT code, with a search for lower electronic states, 2 runs (162 to 183 atoms): 582 to 752 s each on 16 vCPUs (AMD EPYC).", "optB88-vdW single point on a slab in our DFT code, with a search for lower electronic states, 2 runs (162 to 183 atoms): 315 to 504 s each on 16 vCPUs (AMD EPYC, Intel Xeon).", "RPBE single point on a slab in our DFT code, with a search for lower electronic states, 2 runs (162 to 183 atoms): 204 to 606 s each on 16 vCPUs (Intel Xeon).", "rev-vdW-DF2 single point on a slab in our DFT code, with a search for lower electronic states (162 atoms): 308 s on 16 vCPUs (Intel Xeon).", "rev-vdW-DF2 force constants of an adsorbate by finite differences in our DFT code, 4 runs (183 atoms): 2,214 to 2,781 s each on 16 vCPUs (AMD EPYC, Intel Xeon)."]}